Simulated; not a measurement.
{"formula": "Rb3Co2PaO6", "space_group": "C2/m", "property": "effective masses", "method": {"name": "r²SCAN+U without spin–orbit coupling or phonons, as the bare bands' conductivity masses, averaged over each edge's carriers at 300 K", "program": "The DFT code and BoltzTraP2 26.3.1"}, "notes": ["A carrier's mass is the harmonic mean over directions.", "The distance to the next band is the least at one k-point, among the states within 0.1 eV of the edge.", "A density-of-states mass is that of one band with both spins which would hold as many carriers.", "The moments are held in their order, which a real crystal may have lost at 300 K. Another order, even of nearly the same energy, can halve or double a heavy mass.", "These masses can depend strongly on the U, and with the same U two codes differed by a quarter in one of our tests. Real carriers in such a crystal may hop as small polarons, which are left out.", "In reality an actinide's 5f bands are much changed by spin–orbit coupling and by correlation, which are left out, so the figures for any edge that is made of them are only a rough guide.", "Coordinates of k are in the reciprocal axes of the conventional cell.", "The remaining notes are on the crystal's structure and ground state.", "Few compounds of Pa have been made, so a missing competing phase is likelier than usual.", "In our tests on oxides, the gap in r²SCAN with a U missed measured ones by 0.5 eV on average, and was about as often too wide as too narrow.", "r²SCAN+U can choose the wrong magnetic order, or give one to a crystal that really has none."], "caution": "Some of these results are doubtful; see the notes after them.", "structure": {"cell": {"a": 5.702, "b": 9.924, "c": 6.705, "beta": 106.24}, "sites": [["Rb", "2a", 0, 0, 0], ["Rb", "4g", 0, 0.3266, 0], ["Co", "4h", 0, 0.1668, 0.5], ["Pa", "2d", 0, 0.5, 0.5], ["O", "4i", 0.2278, 0, 0.6762], ["O", "8j", 0.225, 0.3343, 0.6733]], "relaxed_in": "r²SCAN+U (U = 2.3 eV on Co)", "starting_structure": "a calculated one from the Alexandria database"}, "values": {"electron_mass_mₑ": 8.5, "electron_masses_by_direction_mₑ": {"at 6° from a": 5.6, "along b": 7.3, "at 6° from the normal to the ab plane": 25}, "electron_density_of_states_mass_mₑ": 6.8, "effective_density_of_conduction_states_at_300_K_per_cm3": 4.5e+20, "conduction_bottom_at": "Γ", "distance_to_the_next_conduction_band_of_its_spin_eV": 0.01, "distance_to_the_conduction_bottom_of_the_other_spin_eV": 0.07, "hole_mass_mₑ": 3.6, "hole_masses_by_direction_mₑ": {"at 6° from a": 2.7, "along b": 3.1, "at 6° from the normal to the ab plane": 7.5}, "hole_density_of_states_mass_mₑ": 3.4, "effective_density_of_valence_states_at_300_K_per_cm3": 1.6e+20, "valence_top_at": "Γ", "distance_to_the_next_valence_band_of_its_spin_eV": 0.0, "distance_to_the_valence_top_of_the_other_spin_eV": 0.2}, "ground_state": {"method": "r²SCAN+U", "program": "dft", "energy_above_hull_meV_per_atom": 101, "magnetic_order": "ferromagnetic", "kind_of_order_is_decided_in_this_method": false}, "notes_on_the_results": {"notes": ["HSE06 puts the conduction bottom at zone-boundary point k = (0.5, 0.5, −0.5), so the electrons' masses may differ from these.", "The remaining notes are on the crystal's structure and ground state.", "The magnetic order is undecided, since the lowest states are too close to rank with confidence."], "on_the_method": {"known_error": "We have no test on magnets or on bands as narrow as its electrons' and holes', whose masses depend strongly on the functional and the U, and whose real carriers often hop as small polarons."}}, "run_times": {"this_property": ["r²SCAN+U single point with band energies, 5 runs (12 atoms, 240 k-points, spin-polarised): from 12 s (bands at 9 k-points) to 58 s (bands at 320 k-points) on 16 vCPUs, summing to 2.7 min.", "BoltzTraP2, band interpolation and Boltzmann transport (12 atoms, 10 bands, 385 irreducible k-points): 10 s on 4 vCPUs (Intel Xeon).", "Together these used 43 vCPU-minutes."]}}